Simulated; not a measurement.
{"formula": "Sr2Au4InSn3", "space_group": "P-4m2", "property": "Mössbauer parameters", "of": {"nucleus": "197Au"}, "method": {"name": "r²SCAN", "program": "dft", "known_error": "Those of linear gold(I) were 11 to 38% too small, and those of square-planar gold(III) up to 1.9 mm/s off, most of all where the measured one is near zero."}, "notes": ["Spin–orbit coupling is left out, which can move the gradients at and beside Au, In and Sn. In our tests it moved some heavy elements' by next to nothing, and Bi's in Bi₂Se₃ by over half.", "Where the asymmetry is near 1, the signs and Vzz's axis say little.", "The line was fitted to shifts from −1.47 to +2.45 mm/s, so one outside that range may be further off."], "caution": "Some of these results are doubtful; see the notes after them.", "values": {"sites": {"Au1": {"isomer_shift_mm_per_s": null, "quadrupole_splitting_mm_per_s": -0.71, "Vzz_1e21_V_per_m2": -6.66, "asymmetry": 0, "Vzz_axis": "along c"}, "Au2": {"isomer_shift_mm_per_s": null, "quadrupole_splitting_mm_per_s": -0.65, "Vzz_1e21_V_per_m2": -6.11, "asymmetry": 0, "Vzz_axis": "along c"}, "Au3": {"isomer_shift_mm_per_s": null, "quadrupole_splitting_mm_per_s": 0.53, "Vzz_1e21_V_per_m2": 4.48, "asymmetry": 0.88, "Vzz_axis": "at right angles to c"}}}, "structure": {"cell": {"a": 4.693, "c": 11.348}, "sites": [["Sr", "2g", 0, 0.5, 0.2395], ["Au", "1a", 0, 0, 0], ["Au", "1b", 0.5, 0.5, 0], ["Au", "2g", 0, 0.5, 0.6351], ["In", "1c", 0.5, 0.5, 0.5], ["Sn", "1d", 0, 0, 0.5], ["Sn", "2g", 0, 0.5, 0.8715]], "relaxed_in": "r²SCAN", "starting_structure": "a calculated one from the Alexandria database"}, "ground_state": {"method": "r²SCAN", "program": "dft", "energy_above_hull_meV_per_atom": 0, "magnetic_order": "none"}, "notes_on_the_results": {"notes": ["The parameters are for atoms at rest. Velocities are for the γ ray of 77.3 keV. The splitting has the sign of eQVzz, for the ground level's tabulated quadrupole moment Q of +547 mb (Stone, IAEA, INDC(NDS)-0833, 2021). A site's number counts its element's sites in the structure's order.", "At Au1 the isomer shift comes out as +2.59 mm/s.", "At Au2 the isomer shift comes out as +2.61 mm/s.", "At Au2, a coarser mesh of k-points changes the quadrupole splitting by 0.04 mm/s.", "At Au3 the isomer shift comes out as +3.73 mm/s.", "At Au3, a coarser mesh of k-points changes the quadrupole splitting by 0.03 mm/s.", "By Löwdin's projections in the DFT code, Au1's d orbitals hold 9.66 electrons, and dxy + dx²−y² − (dxz + dyz)/2 − dz² is +0.02, with z along the axis of Vzz; Au2's d orbitals hold 9.66 electrons, and dxy + dx²−y² − (dxz + dyz)/2 − dz² is +0.02, with z along the axis of Vzz; Au3's d orbitals hold 9.62 electrons, and dxy + dx²−y² − (dxz + dyz)/2 − dz² is 0.00, with z along the axis of Vzz. These counts move charge from anions to cations, so they compare only between sites with like neighbours, and to about 0.03 electron. A positive imbalance makes Vzz more positive, but uneven p orbitals, which aren't counted, often outweigh it.", "The isomer shift is against a source in Pt, from the density at the nucleus by a straight line that is fitted to the measured shifts of 12 sites. It misses those by nearly a fifth of their range, so the shift isn't given as a value."]}, "run_times": {"this_property": ["r²SCAN single point with electric field gradients (10 atoms, 1,620 k-points): 1.8 min on 4 vCPUs (Intel Xeon).", "r²SCAN single point with electric field gradients on a coarser k-mesh as a check (10 atoms, 768 k-points): 51 s on 4 vCPUs (Intel Xeon).", "r²SCAN single point (10 atoms, 384 k-points): 51 s on 4 vCPUs (AMD EPYC).", "Together these used 14 vCPU-minutes."]}}